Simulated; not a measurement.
{"formula": "In7GeIrO8", "space_group": "F-43m", "property": "self-trapping of a carrier as a small polaron", "of": {"carrier": "electron"}, "method": {"name": "r²SCAN supercell at one k-point, searched from several distortions in PBEsol, with the carrier's self-interaction avoided by taking its energy from an orbital of the distorted, neutral cell and its forces from a run with a twentieth of it", "program": "VASP 6.6.1, with our DFT code for the permittivities", "known_error": "In 34 cases in oxides and halides, of which only three were free holes, it agreed with measurement on whether a carrier traps itself."}, "notes": ["A starting distortion around a single atom was calculated for In and Ir, and for no other element.", "Only a few of the crystal's bonds and sites were distorted, so a trap elsewhere isn't ruled out.", "The values leave out spin–orbit coupling.", "The remaining notes are on the crystal's structure and ground state.", "The gap of an oxide of Zn, Cd, In or tetravalent Sn in r²SCAN is often half the real one."], "structure": {"cell": {"a": 10.162}, "sites": [["In", "4a", 0, 0, 0], ["In", "24g", 0.5007, 0.25, 0.25], ["Ge", "4b", 0.5, 0.5, 0.5], ["Ir", "4c", 0.25, 0.25, 0.25], ["O", "16e", 0.6011, 0.6011, 0.6011], ["O", "16e", 0.8796, 0.8796, 0.8796]], "relaxed_in": "r²SCAN", "starting_structure": "a calculated one from the Materials Project"}, "values": {"trapping_energy_eV": 0.0}, "ground_state": {"method": "r²SCAN", "program": "our DFT code", "energy_above_hull_meV_per_atom": 0, "magnetic_order": "none"}, "notes_on_the_results": {"notes": ["The supercell has 68 atoms, and its images lie 10.2 Å apart. In that cell, at one mean-value k-point, away from Γ, VASP relaxed five starting distortions with PBEsol, in which none bound the electron, and then the likeliest of them with r²SCAN. In r²SCAN, at that k-point, the undistorted cell's lowest empty orbital is 51% on In, 32% on O and 12% on Ir, counting only what lies within spheres about the atoms, which would miss much of it if it is s-like.", "No self-trapped electron was found. From the likeliest starting structure it spread too far to count as localised in both functionals, even when the forces that it exerts on the atoms were artificially increased. So the trapping energy is given as 0. A large polaron, wider than the cell, isn't ruled out."]}, "run_times": {"this_property": ["Our DFT code, r²SCAN DFPT Γ-point phonons, permittivity and Born charges with their ground state (17 atoms, 5×5×5 k-mesh, further k-points of its own for the field's response): 2.2 min on 16 vCPUs (AMD EPYC)."]}}